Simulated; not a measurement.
{"formula": "CuZn2MnSe4", "space_group": "I-42m", "property": "Bader charges", "method": {"name": "r²SCAN, with Bader's analysis of the density", "program": "our DFT code", "known_error": "In our tests on over 100 crystals, our DFT code's and VASP's mean charges of an element differed by 0.01 e in the median, and by about 0.3 e at most, in perchlorates, where our DFT code's match a calculation with all the electrons."}, "notes": ["A Bader charge is not an oxidation state: in a salt it's usually smaller, and in an alloy it also counts how the atoms share the space.", "Our own script averages the atoms' charges, and gives any maximum of the density on a bond between two like atoms of a non-metal or metalloid to those atoms.", "Electrons between the atoms, as in an electride, count as an atom's unless the density has a maximum there.", "The remaining notes are on the crystal's structure and ground state.", "Without a U, r²SCAN can turn an insulating sulfide or selenide with moments into a metal, as r²SCAN did GaV₄S₈ in our tests, though most such metals had no gap in HSE06 either.", "r²SCAN can give a metal moments that are too large, or that the real one lacks, and can choose the wrong order."], "caution": "The crystal's structure or ground state is in some doubt; see the notes after the results.", "structure": {"cell": {"a": 5.593, "c": 11.507}, "sites": [["Cu", "2a", 0, 0, 0], ["Zn", "4d", 0, 0.5, 0.25], ["Mn", "2b", 0, 0, 0.5], ["Se", "8i", 0.2436, 0.2436, 0.1247]], "relaxed_in": "r²SCAN", "starting_structure": "a calculated one from the Alexandria database"}, "values": {"mean_charges_e": {"Cu": 0.5, "Zn": 0.82, "Mn": 1.13, "Se": -0.82}, "mean_basin_volumes_Å3": {"Cu": 14.9, "Zn": 14.6, "Mn": 14.7, "Se": 30.3}}, "ground_state": {"method": "r²SCAN", "program": "our DFT code", "energy_above_hull_meV_per_atom": 39, "magnetic_order": "ferromagnetic"}, "notes_on_the_results": {"notes": ["The remaining notes are on the crystal's structure and ground state.", "The Mn ions lie on a symmetry axis and, by a rough count from the net moment, may have their d level partly filled. Uniform strains that split it led to no clearly lower state, but no run started from a Jahn–Teller distortion that alternates from ion to ion. So r²SCAN could have missed a gap that needs such a distortion, or an order of the orbitals or charges."]}, "run_times": {"this_property": ["Our DFT code, r²SCAN single point with Bader charges (8 atoms, 600 k-points, spin-polarised): 1.8 min on 4 vCPUs (AMD EPYC)."]}}